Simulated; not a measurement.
{"formula": "Sr2CoO4", "space_group": "C2/m", "property": "plasma frequency and Fermi velocity", "method": {"name": "r²SCAN+U (U = 2.3 eV on Co)", "program": "The DFT code and BoltzTraP2 26.3.1", "known_error": "In our tests on 28 metals, its plasma frequencies missed the measured ones by 13% in the median and were mostly too high, most of all in the magnets Fe and FeSn, at 1.7 and 2.6 times the measured."}, "notes": ["BoltzTraP2 interpolated the bands from 826 irreducible k-points. The sums over the Fermi surface are at 300 K, without spin–orbit coupling. The plasma frequency is Drude's, unscreened. All electrons are taken to have one mean free path λ, which isn't calculated. Correlations that make electrons heavier are left out.", "These figures depend on the U, and this method can leave a real Mott insulator metallic.", "These are the figures of the magnetic order that is given, and can change much with that order.", "The remaining notes are on the crystal's structure and ground state.", "r²SCAN+U can choose the wrong magnetic order, or give one to a crystal that really has none."], "caution": "Some of these results are doubtful; see the notes after them.", "structure": {"cell": {"a": 12.921, "b": 3.905, "c": 7.62, "beta": 107.19}, "sites": [["Sr", "4i", 0.3586, 0, 0.1753], ["Sr", "4i", 0.3583, 0, 0.683], ["Co", "2a", 0, 0, 0], ["Co", "2c", 0, 0, 0.5], ["O", "2b", 0, 0.5, 0], ["O", "2d", 0, 0.5, 0.5], ["O", "4i", 0.0005, 0, 0.766], ["O", "4i", 0.1528, 0, 0.5751], ["O", "4i", 0.1599, 0, 0.0818]], "relaxed_in": "r²SCAN+U (U = 2.3 eV on Co)", "starting_structure": "a calculated one from the Materials Project"}, "values": {"plasma_frequency_eV": 1.77, "rms_fermi_velocity_1e5_m_per_s": 5.79, "resistivity_times_mean_free_path_1e-16_ohm_m2": 90.2, "lowest_plasma_frequency_eV": 0.18, "highest_plasma_frequency_eV": 3.05, "resistivity_times_mean_free_path_along_best_axis_1e-16_ohm_m2": 30.6, "resistivity_times_mean_free_path_along_worst_axis_1e-16_ohm_m2": null, "spin_polarisation_of_current_percent": 100}, "ground_state": {"method": "r²SCAN+U", "program": "dft", "energy_above_hull_meV_per_atom": 6, "magnetic_order": "ferromagnetic", "kind_of_order_is_decided_in_this_method": false}, "notes_on_the_results": {"notes": ["The plasma frequency is 3.05 eV along b, 0.37 at 7° from the normal to the bc plane and 0.18 at 7° from c, with a root mean square of 1.77.", "The resistivity times λ is 30.6 × 10⁻¹⁶ Ω m² along b, 2100 at 7° from the normal to the bc plane and 8700 at 7° from c, with a harmonic mean of 90.2. A product of over 999 isn't given as a value, since it is only rough, and the k-mesh's noise can make it far too low.", "The mean plasma frequency is 1.77 eV for the majority spin and 0.00 eV for the minority spin, which add in squares. In these sums the two spins have 0.05 and 0.00 states per eV and atom. With one relaxation time, the current's spin polarisation is 100%, in favour of the majority spin.", "A plasma frequency under 0.2 eV may be mostly the k-mesh's noise.", "Its free electrons move almost only along one direction. Such a metal often opens a gap by a Peierls distortion, which needs a larger cell or less symmetry than the relaxation allows.", "The remaining notes are on the crystal's structure and ground state.", "Another structure of this formula, one from the Materials Project in space group C2/m too but with its atoms arranged differently, lies 5 meV per atom below the crystal.", "The magnetic order is undecided, since the lowest states are too close to rank with confidence.", "The crystal comes out as a metal with its U, which suits insulators: a U favours moments, and an order of charges or orbitals that would open a gap can be missed."]}, "run_times": {"this_property": ["r²SCAN+U single point with band energies, 6 runs (14 atoms, 640 k-points, spin-polarised): from 22 s (bands at 121 k-points) to 69 s (bands at 314 k-points) on 16 vCPUs, summing to 3.7 min.", "BoltzTraP2, band interpolation and Boltzmann transport, 3 runs (14 atoms, 5 bands): from 3 s (121 irreducible k-points) to 5 s (826 irreducible k-points) on 4 vCPUs (AMD EPYC), summing to 12 s.", "Together these used 60 vCPU-minutes."]}}